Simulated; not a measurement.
{"defect": "a vacancy of O", "passivant": "2 F", "place": "0.3 Å into the amorphous HfO₂ from interface 1, the upper (001) face of Si under HfO₂", "stack": "HfO₂ on Si(001)", "series": ["the passivants of one O vacancy (at O105, a vacancy of O) in a stack of HfO₂ on Si(001), by the passivant"], "model": "The clean cell has 237 atoms and is 10.9 × 10.9 Å in the plane. It repeats 17 Å of Si and 14 Å of amorphous HfO₂, with no vacuum. The cell is a periodic stack of 17 Å of Si(001), at its own r²SCAN lattice in the plane, and 14 Å of amorphous HfO₂, of about 10.0 g/cm³. The channel's two faces have 24 Si–O and 4 Si–H bonds, and 2 Si–Si between their own atoms. The film has just enough oxygen to close every shell. The learned potentials NEP89 and PET-MAD melted the film and cooled it over about 160 ps, with restraints that kept the faces' chosen bonds, the layers and a small dipole, and kept it from crystallising. It was chosen from several such quenches for a clean gap and a weak field in the channel, in r²SCAN. r²SCAN made and undid 24 defects in it, to let it settle, and relaxed its atoms and its period. A real interface has many local structures, and this is only one model.", "method": "Plane-wave PAW DFT in our DFT code, with waves that fade out about a cutoff of 510 eV and end at 561, the one k-point (¼, ¼, ¼) and 0.01 eV of Gaussian smearing. The meta-GGA r²SCAN and the screened hybrid HSE06 each relaxed all the atoms, at a fixed lattice. The learned potential PET-MAD, which knows no charge, relaxed 52 starts of the bare defect and 56 with the passivant, and proposed their forms. Rough neutral single points, and then the relaxed states' orbitals, suggested which charges could be stable with the Fermi level between about -1.6 and 2.7 eV on HSE06's scale below. No charge past ±4 was tried, nor past ±2 in a cell that differs from the clean one only by an O atom or an added H. r²SCAN relaxed the likeliest forms, and any that were built by rule, with the charge +2, +1, 0, −1 or −2 when bare and +2, +1 or 0 with the passivant. In each charge that the bare defect or the passivated one held, it also relaxed any new form among the lowest two that another learned potential found from those forms and 32 or more distortions. For the bare and the passivated defect that search had two rounds, whose starts and forms are counted together, repeats included. The second had more and other distortions, and handed up to twice as many forms to r²SCAN. HSE06 relaxed the lowest of them, and further starts. Each charge's lowest state was then solved again with a free spin and a search for lower electronic states. A charge counts only if it stays at the defect, and its periodic images are removed by this study's own solution of Komsa and Pasquarello's model for layered dielectrics. The single points are only of the charges that HSE06 holds. So small a cell can't show a shallow level. A layer's band edges are calculated apart, in the same functional on a k-mesh, and lined up by the potential at its inner atoms. They are the bulk material's, and lack a thin layer's confinement, though a monolayer's are those of the lone sheet. A crystal's have r²SCAN's shift from spin–orbit coupling, which nothing else has, and a glass's lie in the tails of its bands. No energy has vibrations or temperature.", "known_errors": "Against 10 measured activation energies of H₂'s reaction with dangling bonds and of the H's loss, with zero-point terms, HSE06 was 0.35 eV off on average (16% of their size). That missed our marks, but beat predicting no change between like cases. The others' mean misses were: HISS 0.36 eV (17%), r²SCAN 0.39 eV (18%). At the Si and Ge of a channel, its barriers counted from H₂ in the gas were on average 0.33 eV too low (21%), and its energies to free an H atom 0.48 eV too high (18%). Some of the measured barriers count from H₂ dissolved in the oxide, which could move that first error by 0.1 eV (6%) either way. Those are all in Si, SiGe, SiC or SiO₂, and no other material's, passivant's or step's energy was checked. r²SCAN's anharmonic X–H stretches were on average 2.6% from 12 measured ones, some of them on free surfaces. That failed our check, as it did no better between like cases than predicting no change. Against 10 measured levels of dangling bonds at Si and SiC under SiO₂, HSE06 was 0.58 eV off on average (28% of the gap). That failed our check, as it did no better between like cases than predicting no change. On Si its +1/0 levels were on average 0.31 eV too low (28%), and its 0/−1 levels 0.13 eV too high (12%). On SiC those of a C adatom over a second-layer C, which may not be the measured centre, were 2.01 eV too high (62%). Against 46 measured levels of main-group defects in bulk crystals, placed in the middle of such stacks' channels, HSE06 gave a value for 43, and was 0.13 eV off on average (7% of the gap). That missed our marks, but beat predicting no change between like cases. Against 24 measured levels of transition metals placed likewise, HSE06 was 0.18 eV off on average (13% of the gap). That passed our check. Against 9 measured levels in insulators, which are less surely assigned, HSE06 gave a value for 7, and was 0.54 eV off on average (8% of the insulator's calculated gap), mostly too low. That missed our marks, but beat predicting no change between like cases. Against 36 measured valence offsets at insulators, HSE06 was 0.73 eV off on average (36% of their size), mostly too low. That missed our marks, but beat predicting no change between like cases. HSE06's isotropic hyperfine couplings were a median of 22% from 9 measured ones. That missed our marks, but beat predicting no change between like cases. This stack's HSE06 barrier for holes from Si into amorphous HfO₂, as a mean over its interfaces, is 0.20 eV (8%) under the median of 6 laboratories' measurements, which span 0.6 eV. This stack's HSE06 barrier for electrons from the valence edge of Si into amorphous HfO₂, as a mean over its interfaces, is 0.07 eV (2%) under one laboratory's measurement. A 4×4 k-mesh moved r²SCAN's formation energies of seven defects by up to 0.03 eV (about 1%) in a stack on Si that is 12 Å wide, and a Si vacancy's by 0.18 eV (about 5%) in one of 11 Å. The search for forms had one round unless the method says two, and it can miss a lower one, above all in a glass. After one round, a harder search put some charge over 0.1 eV lower in r²SCAN in 18 of 70 random defects, by 0.55 eV on average (19% of those formation energies) and up to 1.3. After two, a third round did so in 8 of 50 others, by 0.47 eV on average (23% of those formation energies) and up to 1.0. A state with fewer than two unpaired electrons had our DFT code's light search for lower electronic states, and its standard one lowered none of 180 such states. In 139 defects, VASP's r²SCAN levels on the same structures differed by 0.02 eV on average (0.8% of the first layer's HSE06 gap). In 73 cases drawn at random, a wider search from another seed found a passivated form over 0.1 eV lower in r²SCAN for 21, by up to 3.44 eV (74% of its binding energy). In 69 cases, VASP's r²SCAN binding energy on the same structures differed by 0.03 eV on average (0.5%).", "notes": ["The lone interstitial: In HSE06's charge −1 it brings the new bonds Hf135–O150, Hf135–O188, O178–Hf236, Hf206–F238, Hf215–F238 and O221–Hf223.", "Where a charge has rebonded, that goes into its binding and reaction energies too.", "Bare: In HSE06's charge 0 every held start rebonded, so that the defect left the site at which it was made, or spread into the glass. A level to a charge that stayed includes that rearrangement, which needn't be undone when the carrier returns.", "Bare: In r²SCAN charge 0 lies 0.18 eV lower, by its relaxation alone, once the defect has moved to a site nearby, which r²SCAN's values leave out and the other functionals' include. So its levels and U with that charge don't compare with theirs.", "Bare: In charge 0 the atoms ended in different forms in HSE06 and r²SCAN, so part of their difference is one of structure.", "Bare: No vacancy was annealed. An ionic glass can close up around an ionised one, so charge +2 may reach lower forms, which would raise its levels. In two bulk cells of amorphous IGZO, anneals gained 0.5 to 0.9 eV, though much of that may have been the glass's own ageing.", "Bare: The defect may have further levels in its own layer's wider gap, since a charge whose orbital lies in the bands of Si can't be kept on it here.", "Bare: At a level outside the gap of Si, one of the two charges would in time give its carrier to those bands. It stays at the defect here, since this thin cell's gap is wider or its own atoms hold it.", "With the passivant: Other charges were tried only in r²SCAN, which gave none that HSE06 took up. This cell can't show a shallow level.", "With the passivant: The defect may have further levels in its own layer's wider gap, since a charge whose orbital lies in the bands of Si can't be kept on it here.", "Bare: In a separate study of the same states, a cell of twice the area moved HSE06's level +1/0 by +0.16 eV (14% of the gap). So the levels aren't converged to better than that."], "conventions": "Edges, levels and orbitals count from each functional's own valence edge of Si, where that layer comes nearest to the bare defect, though a lone interstitial inside that layer counts from the edge at its own place. A built-in field makes that edge vary with depth, which moves any energy that changes the charge. A binding energy is what it takes to remove the passivant, and a reaction energy is negative where passivation gives energy off. An energy at an edge or at mid-gap has the Fermi level there in Si, and each defect in its lowest held charge. Atoms keep their numbers in the clean stack, added ones follow those, and z runs across the layers. Each near atom is at its periodic image nearest the defect, so a bond may cross the cell's edge. An IAO charge is an atom's charge in our DFT code's intrinsic atomic orbitals.", "band_edges_eV": {"HSE06": {"Si": {"valence": 0.0, "conduction": 1.13}, "amorphous HfO₂": {"valence": -2.18, "conduction": 3.37}}, "HISS": {"Si": {"valence": 0.0, "conduction": 1.41}, "amorphous HfO₂": {"valence": -2.5, "conduction": 3.85}}, "TASK": {"Si": {"valence": 0.0, "conduction": 1.0}, "amorphous HfO₂": {"valence": -1.91, "conduction": 3.41}}, "r²SCAN": {"Si": {"valence": 0.0, "conduction": 0.76}, "amorphous HfO₂": {"valence": -1.67, "conduction": 2.77}}, "G₀W₀ from HSE06, in the bulk crystal, on HSE06's scale, with no like correction to the defect's levels": {"known_error": "G₀W₀'s edges aren't shown to be better than the hybrids'. It has no vertex terms or vibrations, its gap of Si is 1.41 eV, or 26% over the 1.12 measured at room temperature, and a start from r²SCAN made seven crystals' gaps 6 to 15% narrower.", "Si": {"valence": -0.55, "conduction": 0.86}}}, "binding_energy_eV": {"against 2 free F atoms": {"with both in charge 0": {"HSE06": 9.68, "HISS": 9.98, "r²SCAN": 10.48}, "at the valence edge": {"HSE06": 9.68, "HISS": 9.98, "r²SCAN": 10.48}, "at mid-gap": {"HSE06": 9.68, "HISS": 9.98, "r²SCAN": 10.48}, "at the conduction edge": {"HSE06": 9.68, "HISS": 9.98, "r²SCAN": 10.48}}, "against 2 separate atoms of interstitial F, as found at one place 6.0 Å into the amorphous HfO₂": {"at the valence edge, where HSE06 gives that the charge −1": {"HSE06": 2.72, "r²SCAN": 2.36}, "at mid-gap, where HSE06 gives that the charge −1": {"HSE06": 1.59, "r²SCAN": 1.61}, "at the conduction edge, where HSE06 gives that the charge −1": {"HSE06": 0.47, "r²SCAN": 0.85}}}, "reaction_energy_at_mid-gap_eV": {"exchanging atoms with F₂ molecules": {"HSE06": -8.13, "HISS": -8.68, "r²SCAN": -8.77}, "from 2 HF, giving off H₂": {"HSE06": -2.32, "HISS": -2.6, "r²SCAN": -3.13}}, "effect on the gap of Si": {"bare, it is neutral across the gap; with the passivant, it is neutral across the gap": ["HSE06", "HISS", "r²SCAN"]}, "lowest_held_charges_as_the_Fermi_level_rises_through_that_gap": {"bare": {"HSE06": ["0"], "HISS": ["0"], "TASK": ["0"], "r²SCAN": ["0"]}, "passivated": {"HSE06": ["0"], "HISS": ["0"], "r²SCAN": ["0"]}}, "charge_transition_levels_eV": {"bare": {"+2/+1, which are never the lowest together in HSE06": {"HSE06": 0.12, "HISS": 0.26, "TASK": -0.2, "r²SCAN": -0.17}, "+2/0": {"HSE06": -0.21, "HISS": -0.05, "TASK": -0.49, "r²SCAN": -0.31}}, "passivated": "No deep level was found."}, "agreement_of_the_functionals": {"spread_of_the_binding_energy_at_mid-gap": "0.80 eV, or 8% of HSE06's binding energy", "all_give_the_reaction_with_the_elements_one_sign": true, "all_give_one_effect_on_the_gap": true}, "bare_at_mid-gap_in_HSE06": [{"charge": "0", "net_spin_moment_mu_B": 0, "atoms": [{"atom": "Si98", "bonds_angstrom": {"O109": 1.679, "Si90": 2.353, "Si89": 2.359, "Si103": 2.395}, "bond_angles_degrees": [104.7, 105.0, 105.3, 110.4, 112.3, 117.9], "iao_charge": 0.48, "iao_charge_in_the_clean_stack": 1.03}, {"atom": "Si103", "bonds_angstrom": {"O114": 1.63, "Si93": 2.391, "Si98": 2.395, "Si92": 2.421}, "bond_angles_degrees": [98.1, 101.7, 106.1, 107.0, 117.3, 125.1], "iao_charge": 0.59, "iao_charge_in_the_clean_stack": 1.05}, {"atom": "Hf138", "bonds_angstrom": {"O144": 2.032, "O177": 2.081, "O114": 2.13, "O200": 2.203, "O226": 2.208, "O214": 2.248, "O109": 2.547, "O189": 2.594}, "iao_charge": 1.56, "iao_charge_in_the_clean_stack": 1.54}, {"atom": "O114", "bonds_angstrom": {"Si103": 1.63, "Hf138": 2.13}, "bond_angles_degrees": [136.5], "iao_charge": -0.89, "iao_charge_in_the_clean_stack": -0.88}, {"atom": "Hf154", "bonds_angstrom": {"O191": 1.977, "O173": 1.985, "O115": 2.003, "O192": 2.114, "O132": 2.185, "O112": 2.302}, "iao_charge": 1.55, "iao_charge_in_the_clean_stack": 1.58}, {"atom": "Hf163", "bonds_angstrom": {"O201": 1.965, "O199": 2.029, "O214": 2.109, "O177": 2.123, "O195": 2.188, "O191": 2.195}, "iao_charge": 1.58, "iao_charge_in_the_clean_stack": 1.58}], "distances_across_the_defect_angstrom": {"Si98–Si103": 2.39, "Si103–Hf138": 3.5, "Si98–Hf138": 3.64}, "new_bonds_angstrom": {"Si98–Si103": 2.39, "O114–Hf138": 2.13, "Hf179–O181": 2.61}, "broken_bonds_angstrom": {"O114–Hf154": 3.98, "O114–Hf163": 3.19}, "largest_move_of_a_host_atom_angstrom": {"within 5 Å": 1.47, "beyond": 0.36}, "included_correction_for_periodic_images_eV": 0.0}], "passivated_in_HSE06": [{"charge": "0", "net_spin_moment_mu_B": 0, "atoms": [{"atom": "F238", "bonds_angstrom": {"Si103": 1.664}, "iao_charge": -0.54}, {"atom": "F239", "bonds_angstrom": {"Si98": 1.672, "Hf141": 2.571}, "bond_angles_degrees": [95.1], "iao_charge": -0.54}, {"atom": "Si98", "bonds_angstrom": {"O109": 1.649, "F239": 1.672, "Si90": 2.35, "Si89": 2.378}, "bond_angles_degrees": [91.3, 94.7, 95.9, 112.0, 120.9, 125.8], "iao_charge": 1.03, "iao_charge_in_the_clean_stack": 1.03}, {"atom": "Si103", "bonds_angstrom": {"O114": 1.633, "F238": 1.664, "Si93": 2.388, "Si92": 2.428}, "bond_angles_degrees": [98.6, 99.0, 100.5, 105.6, 122.5, 124.0], "iao_charge": 1.07, "iao_charge_in_the_clean_stack": 1.05}, {"atom": "Hf138", "bonds_angstrom": {"O144": 2.036, "O200": 2.058, "O177": 2.059, "O226": 2.168, "O214": 2.264, "O109": 2.292, "O189": 2.349}, "iao_charge": 1.54, "iao_charge_in_the_clean_stack": 1.54}], "distances_across_the_defect_angstrom": {"Si98–Hf138": 3.74, "Si98–Si103": 3.97, "Si103–Hf138": 4.1}, "new_bonds_angstrom": {"Si98–F239": 1.67, "Si103–F238": 1.66, "Hf141–F239": 2.57}, "largest_move_of_a_host_atom_angstrom": {"within 5 Å": 0.58, "beyond": 0.08}, "included_correction_for_periodic_images_eV": 0.0, "near_atoms_angstrom": {"Si98": [-0.67, -0.66, -0.49], "F238": [1.02, 0.99, 0.18], "O109": [-0.59, -0.66, 1.16], "F239": [-1.9, -1.79, -0.47], "Si90": [0.83, -1.94, -1.77], "Si89": [-1.87, 0.9, -1.82], "Hf138": [0.74, -0.05, 2.92], "Si103": [2.14, 2.15, -0.25], "Hf141": [-2.15, -1.81, 2.09], "O144": [-0.68, 1.38, 3.23], "O226": [1.15, -2.16, 2.69], "O114": [2.63, 2.58, 1.24], "O177": [2.79, -0.21, 2.75], "Si93": [3.48, 0.83, -1.72], "Si92": [0.78, 3.55, -1.69], "O189": [-1.11, -1.24, 3.75], "O214": [1.66, 1.84, 3.77], "Si82": [-0.62, -3.27, -3.12], "Si81": [-3.31, -0.48, -3.15], "O164": [-1.46, -3.77, 2.2], "O108": [-3.59, -2.88, 0.81], "O200": [0.85, -0.33, 4.95], "Si97": [-3.77, -3.53, -0.7], "Si91": [-2.07, -4.69, -1.86], "Si94": [-4.8, -1.91, -1.99]}}], "higher_forms_with_the_passivant": {"charge 0": {"HSE06": [{"eV_higher": 0.1, "net_spin_moment_mu_B": 0, "new_bonds_angstrom": {"Si98–F238": 1.69, "Si98–F239": 1.89, "Si103–O115": 1.77, "Hf141–F239": 2.23}}], "r²SCAN": [{"eV_higher": 0.1, "net_spin_moment_mu_B": 0, "new_bonds_angstrom": {"Si98–F238": 1.7, "Si98–F239": 1.91, "Si103–O115": 1.77, "Hf141–F239": 2.22}}, {"eV_higher": 0.39, "net_spin_moment_mu_B": 0, "new_bonds_angstrom": {"Si97–F239": 1.69, "Si98–F238": 1.65, "Si103–O115": 1.75}, "broken_bonds_angstrom": {"Si97–O106": 2.56}}, {"eV_higher": 0.74, "net_spin_moment_mu_B": 0, "new_bonds_angstrom": {"Si98–F238": 1.7, "Si103–F239": 1.65, "Hf138–F238": 2.34}, "broken_bonds_angstrom": {"O109–Hf138": 3.68}}, {"eV_higher": 0.93, "net_spin_moment_mu_B": 0, "new_bonds_angstrom": {"Si98–F238": 1.64, "Si103–F239": 1.71, "Hf138–F239": 2.24}}]}}, "charges_tried_and_not_held_with_the_passivant": {"r²SCAN": {"+2": "a hole lay in the stack's own filled states, wholly or in part", "+1": "a hole lay in the stack's own filled states, wholly or in part"}}, "run_times": ["r²SCAN relaxation in our DFT code, 45 runs (236 to 238 atoms): 120 to 864 s each on 16 vCPUs (AMD EPYC, AMD EPYC 9755, Intel Xeon, Intel Xeon 6975P-C).", "search of the defect's forms with the learned potential PET-MAD, 6 runs (236 to 238 atoms): 304 to 538 s each on 16 vCPUs (AMD EPYC, Intel Xeon).", "r²SCAN single point with a search for lower states in our DFT code, 6 runs (236 to 238 atoms): 243 to 1,044 s each on 16 vCPUs (AMD EPYC, AMD EPYC 9755, Intel Xeon).", "r²SCAN rough single points on the proposed forms in our DFT code, 14 runs (236 to 238 atoms): 31 to 284 s each on 16 vCPUs (AMD EPYC, AMD EPYC 9755, Intel Xeon, Intel Xeon 6975P-C).", "relaxations with a learned potential, and not DFT, 10 runs (236 to 238 atoms): 8 to 15 s each on one shared H100.", "HSE06 relaxation in our DFT code, 6 runs (236 to 238 atoms): 712 to 3,114 s each on 16 vCPUs (AMD EPYC, AMD EPYC 9755, AMD EPYC 9R45, Intel Xeon).", "HSE06 single point with a search for lower states in our DFT code, 6 runs (236 to 238 atoms): 1,194 to 4,140 s each on 32 vCPUs (AMD EPYC, AMD EPYC 9755, Intel Xeon).", "HSE06 relaxation in our DFT code (236 atoms): 1,188 s on 32 vCPUs (AMD EPYC 9755).", "HISS single point with a search for lower states in our DFT code, 4 runs (236 to 238 atoms): 79 to 86 s each on one H100.", "HISS single point with a search for lower states in our DFT code (237 atoms): 1,365 s on 32 vCPUs (AMD EPYC).", "TASK single point with a search for lower states in our DFT code, 3 runs (236 atoms): 17 to 27 s each on one H100.", "TASK single point with a search for lower states in our DFT code (237 atoms): 240 s on 16 vCPUs (AMD EPYC)."]}